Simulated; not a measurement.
{"material": "bilayer PbBi₂Se₄", "family": "van der Waals bilayers", "design": {"layer": "PbBi2Se4"}, "joint": "bilayer PbBi₂Se₄", "method": "Two layers in vacuum, at 0 K, with their atoms and lattice relaxed in r²SCAN+rVV10 (PAW, 500 eV, and 700 eV for the lattice). They are also pressed up to 1.2 Å closer and relaxed again, and the lower minimum is kept. Stiffnesses are those between the layers' centres of mass, with each plane of atoms free to move as a whole, and that for shear is the mean of two directions. The parted layers keep the joint's lattice. Where a crystal has two unlike gaps that alternate, only one is calculated. Band gaps are found on a k-mesh, where any spin–orbit shift is r²SCAN's, and any shift to HSE06 is interpolated from a mesh that may be coarser. Energies and forces have no spin–orbit coupling or dipole correction. No other stacking, magnetic order or charge-density wave is sought.", "check_against_measurements": {"summary": "Against the shear modes of few-layer graphene, hBN and 18 stacks of chalcogenides, measured by Raman scattering or pump and probe, the mean shear stiffness was 38% off in a change between two of them, and it met the check's bar only without Bi₂Te₃ (Zhao et al., 2014), which had been set aside beforehand. It was too low in every case, and by 26 to 62% in the tellurides, among them MnBi₂Te₄ (Bartram et al., 2022), the only magnet or ternary, and one crystal's softer direction was threefold off (Froehlicher et al., 2017). Against breathing modes the normal stiffness was too low in 17 of 20 crystals, and most of its error is from Bi₂Te₃ and MnBi₂Te₄, whose measurements others contradict. The gap was 0.15 Å wider on average than 26 bulk crystals' (Crystallography Open Database), or 0.08 Å without the four whose outermost atoms are pnictogens. The work of separation missed its bar, and at 0.19 J/m² off in a change did no better than predicting none.", "properties": {"shear stiffness": {"bar": "met", "least_change_taken_as_resolved": "40%"}, "normal stiffness": {"bar": "missed, with an error in a change of 76% on all 20 crystals, against a bar of 28%, and 104% for predicting no change", "least_change_taken_as_resolved": "80%"}, "gap between the layers": {"bar": "missed, with an error in a change of 0.33 Å, against a bar of 0.15, and 0.64 for predicting no change", "least_change_taken_as_resolved": "0.35 Å"}}, "failed": {"work of separation": "an error in a change of 0.19 J/m², against a bar of 0.10 and 0.19 for predicting no change"}}, "start": "The layers began as they lie in a library's structure of the crystal, which a learned potential had relaxed. The library doesn't list that structure as measured. Their gap began at 3.19 Å. Once relaxed, they were pressed 1.2 Å closer and relaxed again, which led to the same energy, within 0.002 J/m².", "spins": "The calculation has no spin polarisation.", "k_mesh": [15, 15], "values": {"normal_stiffness_GPa_per_nm": 35.1, "breathing_mode_per_cm": 13.8, "breathing_mode_share_of_rigid_motion": 0.98, "shear_stiffness_GPa_per_nm": 17.7, "shear_modes_per_cm": [9.8, 9.8], "gap_between_outermost_nuclei_angstrom": 2.775, "nearest_atoms": "Se–Se", "nearest_distance_angstrom": 3.68, "work_of_separation_J_per_m2": 0.297, "rigid_pull_angstrom_and_J_per_m2": [[-0.358, 0.0366], [-0.178, 0.0078], [0.002, 0.0], [0.182, 0.0061], [0.362, 0.0209], [0.542, 0.0407], [0.722, 0.0626], [0.902, 0.085], [1.082, 0.1067]], "one_layer_as_it_lies_in_the_joint": {"method": "HSE06 plus r²SCAN's spin–orbit shift", "band_gap_eV": 0.82}, "bilayer": {"method": "HSE06 plus r²SCAN's spin–orbit shift", "band_gap_eV": 0.47}}, "structure_before_relaxing": {"lattice_angstrom": [[4.2565, 0.0, 0.0], [-2.1282, 3.6862, 0.0], [0.0, 0.0, 38.88]], "symbols": ["Bi", "Se", "Se", "Pb", "Se", "Bi", "Se", "Bi", "Se", "Se", "Pb", "Se", "Bi", "Se"], "positions_angstrom": [[0.0, 0.0, 16.316], [2.128, 1.229, 17.843], [0.0, 2.457, 14.4], [2.128, 1.229, 12.559], [0.0, 0.0, 10.718], [0.0, 2.457, 8.802], [2.128, 1.229, 7.275], [2.128, 1.229, 30.078], [0.0, 2.457, 31.605], [0.0, 0.0, 28.162], [0.0, 2.457, 26.321], [2.128, 1.229, 24.48], [0.0, 0.0, 22.564], [0.0, 2.457, 21.037]], "layer": [0, 0, 0, 0, 0, 0, 0, 1, 1, 1, 1, 1, 1, 1]}, "structure": {"lattice_angstrom": [[4.1865, 0.0, 0.0], [-2.0933, 3.6256, 0.0], [0.0, 0.0, 38.88]], "symbols": ["Bi", "Se", "Se", "Pb", "Se", "Bi", "Se", "Bi", "Se", "Se", "Pb", "Se", "Bi", "Se"], "positions_angstrom": [[0.0, 0.0, 16.531], [2.093, 1.209, 18.052], [0.0, 2.417, 14.609], [2.093, 1.209, 12.76], [0.0, 0.0, 10.912], [0.0, 2.417, 8.986], [2.093, 1.209, 7.47], [2.093, 1.209, 29.892], [0.0, 2.417, 31.408], [0.0, 0.0, 27.966], [0.0, 2.417, 26.118], [2.093, 1.209, 24.269], [0.0, 0.0, 22.347], [0.0, 2.417, 20.826]], "layer": [0, 0, 0, 0, 0, 0, 0, 1, 1, 1, 1, 1, 1, 1]}, "run_times": ["r²SCAN+rVV10 relaxation of the lattice in the DFT code, 2 runs (14 atoms): 95 to 438 s each on 16 vCPUs (AMD EPYC).", "r²SCAN+rVV10 relaxation, 3 runs (7 to 14 atoms): 10 to 54 s each on 16 vCPUs (AMD EPYC, Intel Xeon).", "r²SCAN+rVV10 single points, 9 runs (14 atoms): 144 to 1,523 s each on 16 vCPUs (AMD EPYC, Intel Xeon).", "r²SCAN+rVV10 band edges, 4 runs (7 to 14 atoms): 7 to 19 s each on 16 vCPUs (AMD EPYC).", "r²SCAN spin–orbit band edges (7 atoms): 54 s on 16 vCPUs (AMD EPYC).", "HSE06 band edges, 2 runs (7 to 14 atoms): 31 to 93 s each on 16 vCPUs (AMD EPYC).", "r²SCAN spin–orbit band edges (14 atoms): 45 s on 60 vCPUs (AMD EPYC)."]}